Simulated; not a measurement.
{"formula": "Sr2Pt4Sn3Ge", "space_group": "P-4m2", "property": "electric field gradients and quadrupole couplings", "method": {"name": "r²SCAN", "program": "dft", "known_error": "These runs use's own PAW data, which differ from the ground state's."}, "notes": ["The gradients are for atoms at rest. Vzz is the tensor's principal value of largest size. A coupling is the size of eQVzz/h, for the isotope's tabulated quadrupole moment Q (Stone, IAEA, INDC(NDS)-0833, 2021). A site's number counts its element's sites in the structure's order.", "Spin–orbit coupling is left out, which can move the gradients at and beside Pt and Sn. In our tests it moved some heavy elements' by next to nothing, and Bi's in Bi₂Se₃ by over half."], "caution": "Some of these results are doubtful; see the notes after them.", "values": {"sites": {"Sr": {"Vzz_1e21_V_per_m2": 0.65, "asymmetry": 0.53, "isotope": "87Sr", "quadrupole_coupling_size_MHz": 4.77, "highest_NQR_line_MHz": 0.776}, "Pt1": {"Vzz_1e21_V_per_m2": 6.29, "asymmetry": 0.0, "Vzz_axis": "along c"}, "Pt2": {"Vzz_1e21_V_per_m2": 6.28, "asymmetry": 0.0, "Vzz_axis": "along c"}, "Pt3": {"Vzz_1e21_V_per_m2": -2.56, "asymmetry": 0.08, "Vzz_axis": "along c (towards a neighbouring Sn)"}, "Sn1": {"Vzz_1e21_V_per_m2": -11.0, "asymmetry": 0.0}, "Sn2": {"Vzz_1e21_V_per_m2": -1.72, "asymmetry": 0.24}, "Ge": {"Vzz_1e21_V_per_m2": -6.27, "asymmetry": 0.0, "isotope": "73Ge", "quadrupole_coupling_size_MHz": 29.7, "highest_NQR_line_MHz": 4.96}}}, "structure": {"cell": {"a": 4.622, "c": 10.501}, "sites": [["Sr", "2g", 0, 0.5, 0.2519], ["Pt", "1a", 0, 0, 0], ["Pt", "1b", 0.5, 0.5, 0], ["Pt", "2g", 0, 0.5, 0.6186], ["Sn", "1c", 0.5, 0.5, 0.5], ["Sn", "2g", 0, 0.5, 0.8727], ["Ge", "1d", 0, 0, 0.5]], "relaxed_in": "r²SCAN", "starting_structure": "a calculated one from the Alexandria database"}, "ground_state": {"method": "r²SCAN", "program": "dft", "energy_above_hull_meV_per_atom": 38, "magnetic_order": "none"}, "notes_on_the_results": {"notes": ["By Löwdin's projections in the DFT code, Pt1's d orbitals hold 9.13 electrons, and dxy + dx²−y² − (dxz + dyz)/2 − dz² is −0.04, with z along the axis of Vzz; Pt2's d orbitals hold 9.13 electrons, and dxy + dx²−y² − (dxz + dyz)/2 − dz² is −0.04, with z along the axis of Vzz; Pt3's d orbitals hold 9.04 electrons, and dxy + dx²−y² − (dxz + dyz)/2 − dz² is −0.10, with z along the axis of Vzz. These counts move charge from anions to cations, so they compare only between sites with like neighbours, and to about 0.03 electron. A positive imbalance makes Vzz more positive, but uneven p orbitals, which aren't counted, often outweigh it.", "The gradient at Pt1, Pt2 and Pt3 is what is left of large parts that cancel.", "At Sr, Sn1, Sn2 and Ge, a coarser mesh of k-points may change the gradient by up to a quarter, or by 0.04 × 10²¹ V/m² where it is small.", "We haven't compared a gradient at Pt1, Pt2 and Pt3 with measurement, so the known error doesn't cover it."]}, "run_times": {"this_property": ["r²SCAN single point with electric field gradients (10 atoms, 1,800 k-points): 2.8 min on 4 vCPUs (Intel Xeon).", "r²SCAN single point with electric field gradients on a coarser k-mesh as a check (10 atoms, 784 k-points): 1.7 min on 4 vCPUs (Intel Xeon).", "r²SCAN single point (10 atoms, 384 k-points): 38 s on 4 vCPUs (AMD EPYC).", "Together these used 20 vCPU-minutes."]}}